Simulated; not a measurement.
{"formula": "LiYMo3O8", "space_group": "P3m1", "property": "surface energy and band edges", "of": {"face": "(1 0 -1 1)", "terminations": ["Li, with 2 O at 0.18 Å beneath it as cut", "2 O, with YMo2 at 0.18 Å beneath it as cut"]}, "method": {"name": "r²SCAN+U (U = 2.7 eV on Mo) on a slab", "program": "our DFT code"}, "notes": ["The cut breaks 6.8 Mo–O (2.01 to 2.06 Å), 4.5 Y–O (2.31 Å) and 2.3 Li–O (1.75 Å) bonds per nm², for the two new faces together.", "The slab's two sides differ, so its energy and stress are their means, and any pair of numbers is in the order of the terminations.", "With a U, the d or f electrons at a face may have several states, and no other was sought.", "The slab is bare and stoichiometric. A learned potential (PET-OMat) chose its cut.", "The remaining notes are on the crystal's structure and ground state.", "In r²SCAN+U, our DFT code puts Mo₂O₃, of which our lists have no measured sample, 0.2 eV per Mo below a mixture of Mo and MoO₂, with the metal at its fitted energy. VASP, whose U acts on other orbitals, puts it 0.1 eV above. So the energy of a reaction in which trivalent Mo changes its valence is unsure by a few tenths of an eV per Mo, which can bear on the energy above the hull.", "The gap in r²SCAN+U may be too narrow, but a U on Mo or W can also open a gap in a crystal that is really a metal.", "r²SCAN+U can choose the wrong magnetic order, or give one to a crystal that really has none."], "caution": "Some of these results are doubtful; see the notes after them.", "values": {"mean_surface_energy_J_per_m2": null, "ionisation_energy_eV": null, "electron_affinity_eV": null}, "structure": {"cell": {"a": 6.094, "c": 4.976}, "sites": [["Li", "1a", 0, 0, 0], ["Y", "1b", "1/3", "2/3", 0.0587], ["Mo", "3d", 0.829, 0.171, 0.563], ["O", "1a", 0, 0, 0.3525], ["O", "1c", "2/3", "1/3", 0.7939], ["O", "3d", 0.1529, 0.8471, 0.7958], ["O", "3d", 0.5035, 0.4965, 0.3552]], "relaxed_in": "r²SCAN+U (U = 2.7 eV on Mo)", "starting_structure": "a calculated one from the Materials Project", "slab": {"atoms": 130, "thickness_A": 18.1, "surface_cell": {"a": 7.85, "b": 11.71, "gamma": 106.2}}}, "ground_state": {"method": "r²SCAN+U", "program": "our DFT code", "energy_above_hull_meV_per_atom": 83, "magnetic_order": "antiferromagnetic", "kind_of_order_is_decided_in_this_method": false}, "notes_on_the_results": {"notes": ["Those differ slightly, which adds to the error of any difference between the runs, and can by itself fail a check.", "As cut, the slab has an electric field inside, from a polar cut or from charge that passes between its sides, and it wasn't relaxed. Another termination of this face needn't have one. Such a field tilts a slab's levels, and makes its energy depend on its thickness. So its figures are unreliable, and none is given as a value.", "The remaining notes are on the crystal's structure and ground state.", "Started from a learned potential's guess instead, DFT relaxes the crystal into another form, with space group P3m1 and 11.54 Å³ per atom, which is 3 meV per atom lower.", "In its magnetic order, a distortion strains the crystal by up to 0.9% and shifts atoms by up to 0.06 Å, which is averaged out in the structure that is given.", "A U works against bonds between atoms of Mo or W, and favours moments in their place. In this crystal, atoms of Mo or W have moments, and their polyhedra share edges or faces. Not all such neighbours really bond. But if these do, their moments, their couplings and the gap may be false, and a form with shorter bonds may be more stable. An oxide may also seem much more stable than it is: of 36 with such moments, the U lowered the energy above the hull in 28, and by over 100 meV per atom in 11."], "on_the_method": {"known_error": "None applies, since it gives no value."}}, "run_times": {"this_property": ["The learned potential PET-OMat, first guess at the structure, which DFT may not use (26 atoms): 8 s on 4 vCPUs (Intel Xeon).", "The learned potential PET-OMat, screening and relaxations of candidate slabs, 5 runs: from 1.9 min (at most 96 atoms, 1 face) to 5.2 min (at most 96 atoms, 9 faces) on 16 vCPUs, summing to 15 min.", "Our DFT code, r²SCAN+U single point, 5 runs (130 atoms, spin-polarised, cell with vacuum): from 18 min (6 k-points) to 79 min (54 k-points) on 32 vCPUs (Intel Xeon), summing to 2.9 h.", "Our DFT code, r²SCAN+U single point, 10 runs (spin-polarised): from 15 s (26 atoms, 42 k-points) to 16 min (130 atoms, 6 k-points, cell with vacuum) on 16 vCPUs (Intel Xeon), summing to 46 min.", "Our DFT code, r²SCAN+U relaxation in a fixed cell (78 atoms, 6 k-points, spin-polarised, cell with vacuum, 22 steps): 58 min on 16 vCPUs (AMD EPYC).", "Our DFT code, r²SCAN+U relaxation in a fixed cell, 3 runs (spin-polarised): from 85 s (26 atoms, 40 k-points, 7 steps) to 12 min (26 atoms, 756 k-points, 8 steps) on 16 vCPUs (Intel Xeon), summing to 21 min.", "Our DFT code, r²SCAN+U relaxation in a fixed cell (130 atoms, 24 k-points, spin-polarised, cell with vacuum, 9 steps): 23 min on 32 vCPUs (Intel Xeon).", "Our DFT code, HSE06 single point, 2 runs (26 atoms, 24 k-points, spin-polarised): 78 s to 2.5 min each on 16 vCPUs (Intel Xeon).", "Our DFT code, PBEsol+U single point, 2 runs (26 atoms, 8 k-points, spin-polarised): 12 to 15 s each on 4 vCPUs (AMD EPYC).", "Our DFT code, PBEsol+U search for the lowest filling of the orbitals (26 atoms, 8 k-points, spin-polarised, light settings): 81 s on 4 vCPUs (AMD EPYC).", "Our DFT code, r²SCAN+U single point with band energies (26 atoms, 24 k-points, bands at 1 k-point, spin-polarised): 13 s on 16 vCPUs (Intel Xeon).", "Our DFT code, HSE06 single point (78 atoms, 8 k-points, spin-polarised, cell with vacuum): 4.6 h on 32 vCPUs (Intel Xeon).", "Our DFT code, r²SCAN+U single point, with its SCF unconverged (52 atoms, 20 k-points, spin-polarised, cell with vacuum): 24 min on 16 vCPUs (Intel Xeon).", "Our DFT code, r²SCAN+U single point, with its SCF unconverged, 4 runs (spin-polarised, cell with vacuum): from 27 min to 82 min (both of those: 130 atoms, 6 k-points) on 32 vCPUs (Intel Xeon), summing to 3.7 h.", "Our DFT code, r²SCAN+U single point, 3 runs (spin-polarised, cell with vacuum): from 31 min (52 atoms, 20 k-points) to 80 min (52 atoms, 99 k-points) on 32 vCPUs, summing to 2.8 h.", "Together these used 504 vCPU-hours.", "These runs were for 6 cuts of its faces together."]}}